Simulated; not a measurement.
{"formula": "PaNbMoO6", "space_group": "P-31c", "property": "band gap", "method": {"name": "HSE06, without phonons or spin–orbit coupling", "program": "dft", "known_error": "In our one test on a magnet of a 4d or 5d metal HSE06's gap was about 2 eV wider than the measured one, and in 44 magnetic insulators of 3d metals it missed by 0.7 eV on average."}, "notes": ["Whether the gap is direct is judged in the zone of the magnetic cell, which is twice as large as the crystal's primitive cell and folds its bands.", "Spin–orbit coupling, which is left out, may narrow this gap, as it does those of UO₃'s forms by 0.4 to 1.0 eV (Wei et al., 2025).", "Without it, HSE06's gaps for four of those are 0.3 to 1.3 eV wider than the measured ones.", "An atomic sphere holds only a third to three quarters of a 4d or 5d ion's spin.", "The remaining notes are on the crystal's structure and ground state.", "Few compounds of Pa have been made, so a missing competing phase is likelier than usual.", "The gap in r²SCAN+U may be too narrow, but a U on Mo or W can also open a gap in a crystal that is really a metal.", "r²SCAN+U can choose the wrong magnetic order, or give one to a crystal that really has none."], "caution": "Some of these results are doubtful; see the notes after them.", "structure": {"cell": {"a": 5.512, "c": 8.844}, "sites": [["Pa", "2c", "1/3", "2/3", 0.25], ["Nb", "2d", "2/3", "1/3", 0.25], ["Mo", "2b", 0, 0, 0], ["O", "12i", 0.0225, 0.3467, 0.6286]], "relaxed_in": "r²SCAN+U (U = 2.7 eV on Mo)", "starting_structure": "a calculated one from the Alexandria database"}, "values": {"band_gap_eV": 1.12, "gap_type": "direct", "least_direct_gap_eV": 1.12, "band_gap_with_spin_orbit_eV": null, "sizes_of_the_largest_moments_within_atomic_spheres_μB": {"Mo": 1.79, "Nb": 0.38, "Pa": 0.12}}, "ground_state": {"method": "r²SCAN+U", "program": "dft", "energy_above_hull_meV_per_atom": 181, "band_gap_eV": 0.23, "band_gap_with_spin_orbit_eV": 0.22, "magnetic_order": "antiferromagnetic"}, "notes_on_the_results": {"notes": ["HSE06 can hold up moments and open a false gap in a compound of a 4d or 5d metal that is really a metal, as many ruthenates and molybdates are.", "HSE06 with spin–orbit coupling isn't set up here for magnets. The change that the coupling makes in r²SCAN+U would leave a gap of 1.11 eV, but what it does to this partly filled shell there needn't hold in HSE06.", "The remaining notes are on the crystal's structure and ground state.", "The lowest calculated mixture of competing phases rests on the fitted energy of Mo, with which that metal's compounds are usually off by 0.1 eV for each of its atoms, and seldom by over 0.3. Alloys and other metal-rich compounds of Mo are left out in r²SCAN+U, and one of them might lower the mixture.", "In its magnetic order, a distortion strains the crystal by up to 1.0% and shifts atoms by up to 0.06 Å, which is averaged out in the structure that is given.", "The ground state's band edges weren't searched for again with spin–orbit coupling, so its gap with that may be too wide."]}, "run_times": {"this_property": ["HSE06 single point with band energies, 2 runs (36 atoms, 16 k-points, bands at 5 k-points, spin-polarised): 14 min each on 16 vCPUs."]}}